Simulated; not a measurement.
{"series": "Wet etching of Sn(OH)₃–OSn(OH)₃, with 2 further water molecules", "what_changes": "the etchant", "about": "These values are gathered from the members' own records, and the series may have further members that aren't given here. A pair of members is compared in the methods that have both. The methods disagree on it if two put it in opposite orders, each by more than any stated margin, and it's otherwise too close to tell if one is within that margin. Signs are counted likewise. A percentage is null where the mean size is within the margin. Agreement between methods doesn't show that they're right.", "quantities": [{"quantity": "the free-energy barrier at 25 °C, in kJ/mol, as the largest rise from the separate reactants, their complex or an intermediate", "methods_and_checks": ["Each cluster is a free molecule, whose name gives the bond that breaks after a dash, or as atoms 1 and 2 of its SMILES, and one step's rate isn't a film's etch rate. The functionals' values are def2-TZVPD single points by PySCF 2.15.1, in SMD water unless another continuum is named, on B3LYP-D4's structures, which a learned potential proposed, and with B3LYP-D4's vibrations. Any CCSD(T) is Psi4 1.11's DLPNO, with MP2's correction to the basis limit and ωB97M-V's solvation. The separate reactants are the cluster alone, and the etchant with its waters, each at 1 mol/L but for water, which is pure. Every method's barrier is along the path whose top is the lowest found by ωB97M-V, though it may start from a minimum beside that path, and every method's highest free energy is on that same path, which needn't be the lowest by the other methods. These calculations missed their check against measurements. ωB97M-V's barriers are 13 kJ/mol (17%) off on average for molecules in water, and order 49 of 53 clearly different pairs rightly, but its differences are about as far off as the measured ones are large. Against films' etch rates it's 27 kJ/mol (30%) off for Si, Ge and their compounds, and 44 (54%) too low for metals' oxides. It orders only 24 of 35 clear pairs of films rightly, and wrongly makes nitride faster than silica in dilute HF, and Ge slower than Si in H₂O₂.", "A metal starts with at most four neighbours here, fewer than it has in many solids, and so may react far more easily than its film. Its levels include its uptake of water, which is taken to be fast, so they aren't like for like with a nonmetal's. It can take up only the case's own few waters, which it shares with any second metal, so it may still have too few.", {"for": ["OH⁻", "H₃O⁺ (hydrolysis)"], "about": "Water's own path also runs in such a bath, so a barrier above water's doesn't mean that this etchant slows the step."}], "members": [{"member": "water", "note": "Hydrolysis. Its record lists a doubt.", "ωB97M-V": 42.6, "PBE0-D3(BJ)": 37.6, "r²SCAN-D4": 41.0, "LC-ωPBE-D3(BJ)": 40.8, "ωB97M-V in C-PCM": 48.0}, {"member": "OH⁻", "note": "Hydrolysis.", "ωB97M-V": 48.1, "PBE0-D3(BJ)": 42.8, "r²SCAN-D4": 45.2, "LC-ωPBE-D3(BJ)": 47.7, "ωB97M-V in C-PCM": 49.6}, {"member": "H₃O⁺ (hydrolysis)", "note": "Hydrolysis. Its record lists a doubt.", "ωB97M-V": 48.8, "PBE0-D3(BJ)": 39.3, "r²SCAN-D4": 45.7, "LC-ωPBE-D3(BJ)": 45.1, "ωB97M-V in C-PCM": 62.5}, {"member": "HF", "note": "Binding first.", "ωB97M-V": 43.3, "PBE0-D3(BJ)": 39.5, "r²SCAN-D4": 42.9, "LC-ωPBE-D3(BJ)": 42.9, "ωB97M-V in C-PCM": 47.5}, {"member": "F⁻", "note": "Binding first.", "ωB97M-V": 44.8, "PBE0-D3(BJ)": 40.9, "r²SCAN-D4": 44.4, "LC-ωPBE-D3(BJ)": 43.5, "ωB97M-V in C-PCM": 48.9}, {"member": "HF₂⁻", "note": "Binding first.", "ωB97M-V": 53.0, "PBE0-D3(BJ)": 51.6, "r²SCAN-D4": 56.9, "LC-ωPBE-D3(BJ)": 56.0, "ωB97M-V in C-PCM": 53.0}, {"member": "H₃PO₄", "note": "Binding first. Its record lists a doubt.", "ωB97M-V": 52.0, "PBE0-D3(BJ)": 46.6, "r²SCAN-D4": 53.0, "LC-ωPBE-D3(BJ)": 50.9, "ωB97M-V in C-PCM": 58.7}], "agreement": {"margin": 4.0, "all methods": {"on_each_member's_sign": {"agree": 7, "disagree": 0}, "on_each_pair's_order": {"agree": 6, "disagree": 2, "too_close_to_tell": 13}}, "PBE0-D3(BJ) against ωB97M-V": {"on_each_member's_sign": {"agree": 7, "disagree": 0}, "on_each_pair's_order": {"agree": 9, "disagree": 0, "too_close_to_tell": 12}, "mean_difference": -4.9, "mean_absolute_difference_as_percent_of_the_mean_size": 10.3, "mean_absolute_difference_in_changes_between_members_as_percent_of_their_mean_size": 54.9}, "r²SCAN-D4 against ωB97M-V": {"on_each_member's_sign": {"agree": 7, "disagree": 0}, "on_each_pair's_order": {"agree": 10, "disagree": 0, "too_close_to_tell": 11}, "mean_difference": -0.5, "mean_absolute_difference_as_percent_of_the_mean_size": 4.0, "mean_absolute_difference_in_changes_between_members_as_percent_of_their_mean_size": 57.0}, "LC-ωPBE-D3(BJ) against ωB97M-V": {"on_each_member's_sign": {"agree": 7, "disagree": 0}, "on_each_pair's_order": {"agree": 11, "disagree": 0, "too_close_to_tell": 10}, "mean_difference": -0.814, "mean_absolute_difference_as_percent_of_the_mean_size": 3.5, "mean_absolute_difference_in_changes_between_members_as_percent_of_their_mean_size": 45.2}, "ωB97M-V in C-PCM against ωB97M-V": {"on_each_member's_sign": {"agree": 7, "disagree": 0}, "on_each_pair's_order": {"agree": 8, "disagree": 1, "too_close_to_tell": 12}, "mean_difference": 5.09, "mean_absolute_difference_as_percent_of_the_mean_size": 10.7, "mean_absolute_difference_in_changes_between_members_as_percent_of_their_mean_size": 100.4}}}, {"quantity": "the path's highest free energy above the separate reactants at 25 °C, in kJ/mol", "methods_and_checks": ["Each cluster is a free molecule, whose name gives the bond that breaks after a dash, or as atoms 1 and 2 of its SMILES, and one step's rate isn't a film's etch rate. The functionals' values are def2-TZVPD single points by PySCF 2.15.1, in SMD water unless another continuum is named, on B3LYP-D4's structures, which a learned potential proposed, and with B3LYP-D4's vibrations. Any CCSD(T) is Psi4 1.11's DLPNO, with MP2's correction to the basis limit and ωB97M-V's solvation. The separate reactants are the cluster alone, and the etchant with its waters, each at 1 mol/L but for water, which is pure. Every method's barrier is along the path whose top is the lowest found by ωB97M-V, though it may start from a minimum beside that path, and every method's highest free energy is on that same path, which needn't be the lowest by the other methods. These calculations missed their check against measurements. ωB97M-V's barriers are 13 kJ/mol (17%) off on average for molecules in water, and order 49 of 53 clearly different pairs rightly, but its differences are about as far off as the measured ones are large. Against films' etch rates it's 27 kJ/mol (30%) off for Si, Ge and their compounds, and 44 (54%) too low for metals' oxides. It orders only 24 of 35 clear pairs of films rightly, and wrongly makes nitride faster than silica in dilute HF, and Ge slower than Si in H₂O₂.", "A metal starts with at most four neighbours here, fewer than it has in many solids, and so may react far more easily than its film. Its levels include its uptake of water, which is taken to be fast, so they aren't like for like with a nonmetal's. It can take up only the case's own few waters, which it shares with any second metal, so it may still have too few.", {"for": ["OH⁻", "H₃O⁺ (hydrolysis)"], "about": "Water's own path also runs in such a bath, so a barrier above water's doesn't mean that this etchant slows the step."}], "members": [{"member": "water", "ωB97M-V": -30.9, "PBE0-D3(BJ)": -22.3, "r²SCAN-D4": -43.7, "LC-ωPBE-D3(BJ)": -27.7, "ωB97M-V in C-PCM": -33.6}, {"member": "OH⁻", "ωB97M-V": -92.7, "PBE0-D3(BJ)": -76.6, "r²SCAN-D4": -99.0, "LC-ωPBE-D3(BJ)": -83.4, "ωB97M-V in C-PCM": -115.4}, {"member": "H₃O⁺ (hydrolysis)", "ωB97M-V": -34.9, "PBE0-D3(BJ)": -28.2, "r²SCAN-D4": -41.7, "LC-ωPBE-D3(BJ)": -33.7, "ωB97M-V in C-PCM": -28.9}, {"member": "HF", "ωB97M-V": -33.1, "PBE0-D3(BJ)": -20.6, "r²SCAN-D4": -43.2, "LC-ωPBE-D3(BJ)": -26.9, "ωB97M-V in C-PCM": -36.2}, {"member": "F⁻", "ωB97M-V": -53.5, "PBE0-D3(BJ)": -40.8, "r²SCAN-D4": -62.9, "LC-ωPBE-D3(BJ)": -44.4, "ωB97M-V in C-PCM": -74.8}, {"member": "HF₂⁻", "ωB97M-V": -25.3, "PBE0-D3(BJ)": -13.5, "LC-ωPBE-D3(BJ)": -18.7, "ωB97M-V in C-PCM": -43.8}, {"member": "H₃PO₄", "ωB97M-V": -42.5, "PBE0-D3(BJ)": -39.0, "r²SCAN-D4": -56.1, "LC-ωPBE-D3(BJ)": -43.4, "ωB97M-V in C-PCM": -41.5}]}, {"quantity": "the free energy of the whole reaction with the neutral reagent, between separate molecules with no explicit water at 25 °C, in kJ/mol", "methods_and_checks": ["Each cluster is a free molecule, whose name gives the bond that breaks after a dash, or as atoms 1 and 2 of its SMILES, and one step's rate isn't a film's etch rate. The functionals' values are def2-TZVPD single points by PySCF 2.15.1, in SMD water unless another continuum is named, on B3LYP-D4's structures, which a learned potential proposed, and with B3LYP-D4's vibrations. Any CCSD(T) is Psi4 1.11's DLPNO, with MP2's correction to the basis limit and ωB97M-V's solvation. The separate reactants are the cluster alone, and the etchant with its waters, each at 1 mol/L but for water, which is pure.", "Against eight measured equilibria, ωB97M-V's net reactions are 28 kJ/mol (109%) too favourable for the four in which HF replaces a borate's OH, and 6 (47%) off on average for the rest.", {"for": ["HF"], "about": "Against the NBS tables (Wagman et al., J. Phys. Chem. Ref. Data 11, Suppl. 2, 1982), ωB97M-V in SMD hydrates a lone HF 14 kJ/mol (43%) too weakly, and a water 4 kJ/mol (16%) too strongly, which by itself makes the side with HF too high."}], "members": [{"member": "water", "ωB97M-V": -12.3, "PBE0-D3(BJ)": -11.3, "r²SCAN-D4": -11.2, "LC-ωPBE-D3(BJ)": -11.4, "CCSD(T)": -8.0, "ωB97M-V in C-PCM": -9.2}, {"member": "HF", "ωB97M-V": -36.4, "PBE0-D3(BJ)": -34.4, "r²SCAN-D4": -37.4, "LC-ωPBE-D3(BJ)": -36.9, "CCSD(T)": -28.8, "ωB97M-V in C-PCM": -29.8}, {"member": "H₃PO₄", "ωB97M-V": -15.8, "PBE0-D3(BJ)": -16.9, "r²SCAN-D4": -14.6, "LC-ωPBE-D3(BJ)": -17.3, "CCSD(T)": -12.1, "ωB97M-V in C-PCM": -7.7}], "agreement": {"margin": 4.0, "all methods": {"on_each_member's_sign": {"agree": 3, "disagree": 0}, "on_each_pair's_order": {"agree": 2, "disagree": 0, "too_close_to_tell": 1}}, "PBE0-D3(BJ) against ωB97M-V": {"on_each_member's_sign": {"agree": 3, "disagree": 0}, "on_each_pair's_order": {"agree": 2, "disagree": 0, "too_close_to_tell": 1}, "mean_difference": 0.633, "mean_absolute_difference_as_percent_of_the_mean_size": 6.4, "mean_absolute_difference_in_changes_between_members_as_percent_of_their_mean_size": 12.9}, "r²SCAN-D4 against ωB97M-V": {"on_each_member's_sign": {"agree": 3, "disagree": 0}, "on_each_pair's_order": {"agree": 2, "disagree": 0, "too_close_to_tell": 1}, "mean_difference": 0.433, "mean_absolute_difference_as_percent_of_the_mean_size": 5.1, "mean_absolute_difference_in_changes_between_members_as_percent_of_their_mean_size": 9.1}, "LC-ωPBE-D3(BJ) against ωB97M-V": {"on_each_member's_sign": {"agree": 3, "disagree": 0}, "on_each_pair's_order": {"agree": 2, "disagree": 0, "too_close_to_tell": 1}, "mean_difference": -0.367, "mean_absolute_difference_as_percent_of_the_mean_size": 4.5, "mean_absolute_difference_in_changes_between_members_as_percent_of_their_mean_size": 10.0}, "CCSD(T) against ωB97M-V": {"on_each_member's_sign": {"agree": 3, "disagree": 0}, "on_each_pair's_order": {"agree": 2, "disagree": 0, "too_close_to_tell": 1}, "mean_difference": 5.2, "mean_absolute_difference_as_percent_of_the_mean_size": 24.2, "mean_absolute_difference_in_changes_between_members_as_percent_of_their_mean_size": 16.2}, "ωB97M-V in C-PCM against ωB97M-V": {"on_each_member's_sign": {"agree": 3, "disagree": 0}, "on_each_pair's_order": {"agree": 2, "disagree": 0, "too_close_to_tell": 1}, "mean_difference": 5.93, "mean_absolute_difference_as_percent_of_the_mean_size": 27.6, "mean_absolute_difference_in_changes_between_members_as_percent_of_their_mean_size": 20.7}}}]}